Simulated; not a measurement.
{"formula": "FeAu2InO6", "space_group": "C2/c", "property": "altermagnetism and spin splitting", "method": {"name": "r²SCAN+U (U = 2.5 eV on Fe)", "program": "dft", "known_error": "Its classing of a given order agreed with a second analysis for all 137 antiferromagnets in our tests, so it is as sure as the calculated order and structure."}, "notes": ["The values leave out spin–orbit coupling.", "The remaining notes are on the crystal's structure and ground state.", "In our tests on oxides, the gap in r²SCAN with a U missed measured ones by 0.5 eV on average, and was about as often too wide as too narrow.", "r²SCAN+U can choose the wrong magnetic order, or give one to a crystal that really has none."], "structure": {"cell": {"a": 12.034, "b": 7.229, "c": 5.815, "beta": 106.51}, "sites": [["Fe", "4e", 0, 0.1124, 0.25], ["Au", "8f", 0.2466, 0.3712, 0.2557], ["In", "4e", 0, 0.6308, 0.25], ["O", "8f", 0.0743, 0.3303, 0.131], ["O", "8f", 0.0858, 0.0784, 0.6153], ["O", "8f", 0.185, 0.3769, 0.7635]], "relaxed_in": "r²SCAN+U (U = 2.5 eV on Fe)", "starting_structure": "a calculated one from the Alexandria database"}, "values": {"is_altermagnet": false, "largest_spin_moment_within_a_sphere_μB": 3.98}, "ground_state": {"method": "r²SCAN+U", "program": "dft", "energy_above_hull_meV_per_atom": 70, "magnetic_order": "antiferromagnetic"}, "notes_on_the_results": {"notes": ["In the calculated order, spins are opposed in all of the Fe–Fe pairs at 3.33 Å. The real crystal's pattern can be another.", "It isn't an altermagnet, since an inversion takes one spin's atoms to the other's, which makes the two spins' bands the same at every k-point. None of the orders that were searched is one."]}}